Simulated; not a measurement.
{"formula": "Pd3Bi2As", "space_group": "Cmc2_1", "property": "plasma frequency and Fermi velocity", "method": {"name": "r²SCAN", "program": "The DFT code and BoltzTraP2 26.3.1", "known_error": "In our tests on 28 metals, its plasma frequencies missed the measured ones by 13% in the median and were mostly too high, most of all in the magnets Fe and FeSn, at 1.7 and 2.6 times the measured."}, "notes": ["BoltzTraP2 interpolated the bands from 963 irreducible k-points. The sums over the Fermi surface are at 300 K, without spin–orbit coupling. The plasma frequency is Drude's, unscreened. All electrons are taken to have one mean free path λ, which isn't calculated. Correlations that make electrons heavier are left out."], "structure": {"cell": {"a": 12.307, "b": 6.839, "c": 5.852}, "sites": [["Pd", "4a", 0, 0.0533, 0], ["Pd", "8b", 0.1247, 0.4564, 0.0148], ["Bi", "8b", 0.1749, 0.1633, 0.7006], ["As", "4a", 0, 0.3039, 0.3149]], "relaxed_in": "r²SCAN", "starting_structure": "a calculated one from the Alexandria database"}, "values": {"plasma_frequency_eV": 3.6, "rms_fermi_velocity_1e5_m_per_s": 5.07, "resistivity_times_mean_free_path_1e-16_ohm_m2": 20.7, "lowest_plasma_frequency_eV": 2.88, "highest_plasma_frequency_eV": 4.01, "resistivity_times_mean_free_path_along_best_axis_1e-16_ohm_m2": 17.4, "resistivity_times_mean_free_path_along_worst_axis_1e-16_ohm_m2": 29.0}, "ground_state": {"method": "r²SCAN", "program": "dft", "energy_above_hull_meV_per_atom": 10, "magnetic_order": "none"}, "notes_on_the_results": {"notes": ["The plasma frequency is 4.01 eV along c, 3.80 along a and 2.88 along b, with a root mean square of 3.60. On their own k-mesh, these sums have 0.40 states per eV and atom at the Fermi level.", "The resistivity times λ is 17.4 × 10⁻¹⁶ Ω m² along c, 19.0 along a and 29.0 along b, with a harmonic mean of 20.7."]}, "run_times": {"this_property": ["r²SCAN single point with band energies, 7 runs (12 atoms, 200 k-points): from 16 s (bands at 60 k-points) to 76 s (bands at 963 k-points) on 16 vCPUs (AMD EPYC), summing to 5.0 min.", "BoltzTraP2, band interpolation and Boltzmann transport, 4 runs (12 atoms, 6 bands): from 3 s (60 irreducible k-points) to 6 s (963 irreducible k-points) on 4 vCPUs (AMD EPYC), summing to 15 s.", "Together these used 80 vCPU-minutes."]}}